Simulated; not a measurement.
{"material": "amorphous Sb₂₉Ge₉Te₆₂", "family": "selector and phase-change alloys", "design": {"base": "Te", "second": "Sb", "second_percent": 29, "third": "Ge", "third_percent": 9, "fourth": null, "fourth_percent": 0}, "nominal_atomic_percent": {"Ge": 9.0, "Sb": 29.0, "Te": 62.0}, "method": "One cell of this glass, which learned potentials quenched from the melt and DFT then relaxed. One cell's values scatter about the glass's. The melts were cooled under a load, which was chosen to bring six trial glasses near their measured densities. So fast a quench leaves more disorder than a real glass has, and the composition may really crystallise or unmix. The cells were relaxed in r²SCAN+rVV10 at one k-point, without spin, first by VASP and then more tightly by our DFT code, which moved this cell's atoms by up to 0.12 Å. The density, the neighbours, the spectrum and HSE06's levels are our DFT code's, of the cells as it left them. The moduli, the formation energy and any dielectric constant are VASP's, of the cells as VASP had left them. A cell counts as relaxed if no force is over 0.15 eV/Å. A learned potential proposes how the ions follow a strain or a field, and directions in which it slides are pinned. That can leave one cell's modulus a fifth too high. The moduli are Voigt's averages, an upper bound. Neighbours are counted within 0.4 Å of the sum of their covalent radii but not across four-membered rings, and their means are over the atoms. The mean bond length averages each kind of bond's median. The formation energy is from the elements' crystals and molecules, whose runs had their own cutoff and k-meshes, with no correction. The electrons' responses are plain r²SCAN's. The spectrum is our DFT code's, of independent electrons on a 2×2×2 mesh, with the empty bands raised by HSE06's shift. Tauc's line is fitted where α is 100,000 to 400,000 per cm. The index is at 1550 nm, from that spectrum alone. The index leaves out the defects' absorption, below the Tauc gap or under 0.25 eV in r²SCAN. From that cut up to the foot of the range of Tauc's fit, or to 0.2 eV above the cut if that is higher, ε₂ is capped by a curve of Tauc's form, (1 − cut/E)², which is scaled to meet the spectrum there, so that ε₂ falls to zero with no step. That shape is a choice. The cut, and the share of ε₂ that the cap keeps, are the whole glass's. A nearly gapless cell's index can be a fifth from the others'. The gap between a cell's HSE06 levels is left out where its gap at Γ in r²SCAN+rVV10 is under 0.25 eV, as such a cell may have a lower state with spin.", "check_against_measurements": {"summary": "Against measurements on chalcogenide films and glasses, this method's mean error, and its root-mean-square error in a change, were: density 3% low and 4% (32 cases, and 1 with no value); Young's modulus 14% low and 20% (32 cases); index 7% high and 11% (18 cases); dielectric constant κ 4% high and 24% (8 cases, and 2 with no value); Tauc gap 22% low and 29% (27 cases). Over amorphous materials of all sorts, they were 1% high and 2% for 50 bond lengths, and 1% high and 13% for 53 coordination numbers. Between like materials the Tauc gap did no better than predicting no change. There were too few cases to judge dielectric constant κ. No formation energy or thermal conductivity was compared. The check didn't have the cap on the spectrum, or our DFT code's relaxation, spectra and levels, so the errors with those are untested.", "properties": {"density": {"bar": "met", "least_change_taken_as_resolved": "10%"}, "Young's modulus": {"bar": "missed, with an error in a change of 20%, against a bar of 13% and 44% for predicting no change", "least_change_taken_as_resolved": "22%"}, "refractive index": {"bar": "missed, with an error in a change of 11%, against a bar of 3.5% and 22% for predicting no change", "least_change_taken_as_resolved": "13%"}, "mean bond length": {"bar": "missed, with an error in a change of 2.7% among films, against a bar of 2% and 22% for predicting no change", "least_change_taken_as_resolved": "4%"}, "mean coordination number": {"bar": "missed, with an error in a change of 13% (15% among films), against a bar of 10% and 69% for predicting no change", "least_change_taken_as_resolved": "17%"}}, "failed": {"Tauc gap, between like materials": "an error in a change of 29%, against a bar of 9% and 24% for predicting no change"}}, "atoms_in_the_cell": {"Ge": 9, "Sb": 28, "Te": 60}, "density_g_per_cm3": 5.83, "youngs_modulus_gpa": null, "mean_coordination": 2.722, "mean_bond_length_angstrom": 2.871, "formation_energy_ev_per_atom": 0.02, "refractive_index": 5.091, "tauc_gap_ev": 0.585, "bulk_modulus_gpa": null, "shear_modulus_gpa": null, "hse06_gap_between_levels_at_gamma_ev": null, "failures": ["It gave no response to a field. As VASP had left it, its gap in r²SCAN is under 0.25 eV, which is too narrow for a finite field."], "structure_from_the_learned_potential": {"cubic_cell_side_angstrom": 14.764, "positions_angstrom": {"Ge": [[2.696, 6.592, 0.028], [6.453, 6.187, 1.462], [2.243, 7.15, 11.123], [13.933, 6.476, 3.889], [11.594, 1.422, 9.108], [10.287, 12.283, 0.57], [11.193, 10.382, 5.37], [1.216, 13.931, 8.571], [13.448, 13.346, 8.144]], "Sb": [[2.178, 9.7, 5.09], [1.343, 10.188, 9.73], [1.36, 3.421, 11.537], [4.924, 9.706, 2.324], [9.617, 4.554, 1.255], [0.004, 2.862, 7.381], [6.806, 1.51, 5.64], [8.191, 12.516, 6.233], [3.851, 1.952, 8.244], [13.621, 7.205, 13.396], [12.621, 3.476, 13.613], [0.371, 13.07, 0.271], [10.257, 2.914, 5.722], [8.989, 3.665, 9.465], [4.98, 13.064, 9.852], [13.208, 2.479, 2.98], [5.529, 5.327, 8.303], [2.121, 2.217, 1.859], [8.953, 8.948, 13.189], [2.929, 13.146, 3.671], [7.644, 10.678, 1.718], [9.876, 7.269, 4.254], [6.787, 13.385, 2.524], [12.432, 10.167, 11.763], [8.686, 7.824, 9.11], [6.107, 2.473, 1.007], [3.272, 6.06, 4.12], [5.621, 14.02, 13.606]], "Te": [[11.202, 7.886, 6.867], [8.78, 7.638, 1.369], [2.347, 7.509, 6.851], [4.97, 8.615, 11.118], [7.107, 11.136, 13.741], [14.291, 5.598, 11.125], [11.795, 12.396, 2.838], [13.947, 7.049, 6.686], [7.023, 11.09, 8.985], [7.003, 14.528, 11.195], [8.069, 5.679, 7.16], [10.64, 12.16, 7.522], [11.32, 9.926, 14.516], [12.274, 0.983, 5.219], [11.575, 3.962, 7.991], [0.241, 14.735, 2.554], [3.278, 12.253, 1.033], [1.696, 0.763, 6.47], [2.69, 11.801, 7.828], [3.508, 5.201, 12.568], [0.157, 1.824, 13.71], [14.107, 5.303, 0.649], [14.331, 12.851, 5.633], [12.124, 8.404, 3.045], [7.771, 3.922, 3.26], [3.962, 4.586, 1.701], [14.174, 11.006, 1.912], [2.767, 0.383, 10.427], [8.658, 1.229, 7.814], [7.024, 6.655, 11.131], [5.186, 9.127, 8.34], [5.2, 14.364, 7.021], [4.244, 0.92, 3.326], [1.398, 8.662, 13.258], [4.041, 1.646, 13.816], [1.653, 8.023, 2.75], [11.003, 2.008, 0.746], [5.765, 7.528, 4.057], [5.039, 7.976, 14.553], [11.625, 4.802, 3.878], [5.915, 3.15, 10.061], [12.655, 12.973, 11.546], [14.149, 1.655, 9.905], [14.209, 10.069, 5.674], [0.922, 3.629, 4.156], [1.132, 12.243, 11.696], [12.28, 13.851, 14.154], [13.433, 10.644, 8.863], [7.46, 4.285, 14.048], [4.937, 3.727, 5.931], [5.235, 11.674, 4.642], [10.352, 1.98, 11.43], [3.824, 11.535, 12.172], [10.471, 6.236, 13.011], [8.464, 9.903, 4.959], [7.914, 0.254, 0.263], [10.886, 6.4, 10.293], [2.054, 4.469, 8.599], [9.141, 14.063, 3.917], [9.796, 10.341, 10.792]]}}, "structure_relaxed_by_dft": {"cubic_cell_side_angstrom": 14.945, "positions_angstrom": {"Ge": [[2.703, 6.677, 0.073], [6.381, 6.226, 1.5], [2.391, 7.26, 11.27], [13.958, 6.546, 3.875], [11.81, 1.499, 9.126], [10.465, 12.505, 0.446], [11.047, 10.605, 5.672], [1.255, 14.116, 8.599], [13.621, 13.557, 8.238]], "Sb": [[2.052, 9.934, 5.204], [1.296, 10.398, 9.811], [1.537, 3.475, 11.708], [4.953, 9.707, 2.411], [9.588, 4.56, 1.034], [0.168, 2.879, 7.475], [6.865, 1.628, 5.641], [7.928, 12.606, 6.439], [4.037, 1.971, 8.412], [13.916, 7.407, 13.383], [12.709, 3.797, 13.612], [0.516, 13.173, 0.323], [10.401, 2.966, 5.765], [9.248, 3.746, 9.585], [5.112, 13.153, 10.043], [13.309, 2.401, 3.079], [5.659, 5.342, 8.658], [2.056, 2.232, 1.466], [9.188, 9.154, 13.271], [3.054, 13.198, 3.751], [7.737, 10.486, 1.882], [9.914, 7.369, 4.384], [6.744, 13.63, 2.575], [12.693, 10.607, 11.871], [8.877, 7.859, 9.251], [6.087, 2.499, 1.004], [3.171, 6.201, 4.301], [5.797, 14.05, 13.87]], "Te": [[11.28, 8.073, 6.971], [8.774, 7.855, 1.439], [2.326, 7.63, 6.796], [5.049, 8.685, 11.263], [7.264, 11.118, 14.051], [14.532, 5.574, 11.246], [11.93, 12.636, 2.755], [13.964, 7.202, 6.666], [7.111, 11.056, 9.107], [7.153, 14.526, 11.473], [8.116, 5.76, 7.354], [10.528, 12.524, 7.551], [11.493, 10.097, 14.666], [12.334, 0.956, 5.351], [11.7, 4.112, 8.016], [0.545, 14.906, 2.544], [3.307, 12.228, 1.137], [1.828, 0.791, 6.516], [2.682, 11.913, 7.916], [3.58, 5.276, 12.765], [0.23, 2.103, 14.049], [14.197, 5.616, 0.554], [14.394, 13.06, 5.698], [12.152, 8.473, 3.099], [7.892, 3.926, 3.182], [4.065, 4.558, 1.721], [14.25, 11.24, 2.033], [2.886, 0.292, 10.49], [8.897, 1.405, 7.819], [7.088, 6.698, 11.23], [5.163, 9.173, 8.492], [5.548, 14.551, 7.213], [4.693, 0.642, 3.368], [1.54, 8.735, 13.457], [4.109, 1.466, 13.939], [1.753, 8.237, 2.821], [11.01, 2.226, 0.452], [5.741, 7.496, 4.109], [5.059, 8.023, 14.754], [11.815, 4.768, 3.707], [6.058, 3.061, 10.253], [12.78, 13.439, 11.728], [14.384, 1.699, 9.96], [14.16, 10.276, 5.606], [0.851, 3.577, 3.824], [1.194, 12.389, 11.832], [12.555, 14.044, 14.439], [13.573, 10.865, 8.925], [7.352, 4.343, 14.181], [5.03, 3.833, 6.118], [5.266, 11.593, 4.744], [10.64, 2.06, 11.504], [3.858, 11.583, 12.298], [10.736, 6.234, 13.264], [8.449, 9.75, 5.166], [8.016, 0.165, 0.417], [11.046, 6.409, 10.506], [2.172, 4.463, 8.754], [8.903, 14.313, 4.209], [10.059, 10.543, 10.915]]}}, "structure_as_vasp_had_left_it": {"cubic_cell_side_angstrom": 14.938, "positions_angstrom": {"Ge": [[2.68, 6.682, 0.06], [6.401, 6.238, 1.436], [2.369, 7.259, 11.246], [13.991, 6.536, 3.813], [11.808, 1.479, 9.161], [10.425, 12.488, 0.476], [11.065, 10.598, 5.648], [1.259, 14.103, 8.615], [13.611, 13.53, 8.247]], "Sb": [[2.084, 9.915, 5.205], [1.314, 10.37, 9.801], [1.537, 3.462, 11.727], [4.934, 9.708, 2.408], [9.631, 4.581, 1.117], [0.169, 2.871, 7.477], [6.88, 1.619, 5.64], [7.937, 12.572, 6.432], [4.049, 1.974, 8.411], [13.888, 7.404, 13.394], [12.68, 3.775, 13.601], [0.499, 13.189, 0.317], [10.389, 2.942, 5.781], [9.244, 3.754, 9.578], [5.11, 13.147, 10.029], [13.297, 2.401, 3.052], [5.671, 5.35, 8.649], [2.066, 2.251, 1.476], [9.158, 9.122, 13.273], [3.032, 13.22, 3.741], [7.708, 10.502, 1.848], [9.95, 7.355, 4.434], [6.733, 13.619, 2.578], [12.685, 10.601, 11.876], [8.914, 7.897, 9.207], [6.103, 2.502, 1.003], [3.18, 6.147, 4.276], [5.779, 14.044, 13.857]], "Te": [[11.322, 8.065, 6.968], [8.775, 7.865, 1.423], [2.288, 7.593, 6.808], [5.004, 8.691, 11.207], [7.236, 11.131, 13.999], [14.482, 5.53, 11.269], [11.918, 12.63, 2.776], [14.073, 7.194, 6.642], [7.114, 11.005, 9.061], [7.152, 14.53, 11.462], [8.138, 5.735, 7.341], [10.539, 12.505, 7.552], [11.467, 10.091, 14.662], [12.339, 0.943, 5.326], [11.724, 4.083, 8.024], [0.521, 14.912, 2.557], [3.289, 12.253, 1.121], [1.854, 0.786, 6.528], [2.692, 11.902, 7.905], [3.583, 5.286, 12.748], [0.203, 2.09, 14.062], [14.212, 5.608, 0.571], [14.404, 13.055, 5.706], [12.154, 8.471, 3.088], [7.869, 3.95, 3.209], [4.057, 4.579, 1.709], [14.241, 11.235, 2.032], [2.914, 0.276, 10.502], [8.907, 1.373, 7.841], [7.099, 6.753, 11.207], [5.139, 9.144, 8.427], [5.544, 14.534, 7.206], [4.687, 0.672, 3.363], [1.517, 8.745, 13.433], [4.109, 1.497, 13.933], [1.686, 8.198, 2.847], [10.983, 2.206, 0.49], [5.716, 7.517, 4.126], [5.039, 8.042, 14.729], [11.793, 4.76, 3.723], [6.077, 3.075, 10.263], [12.715, 13.441, 11.733], [14.397, 1.674, 9.972], [14.185, 10.263, 5.627], [0.842, 3.594, 3.845], [1.168, 12.379, 11.811], [12.509, 14.042, 14.45], [13.569, 10.826, 8.923], [7.376, 4.401, 14.209], [5.019, 3.831, 6.116], [5.277, 11.627, 4.725], [10.652, 2.076, 11.542], [3.836, 11.586, 12.3], [10.713, 6.241, 13.249], [8.448, 9.773, 5.099], [8.008, 0.179, 0.398], [11.05, 6.399, 10.49], [2.167, 4.458, 8.775], [8.9, 14.325, 4.201], [10.049, 10.502, 10.9]]}}, "notes_on_the_results": {"why_null": "Values of hse06_gap_between_levels_at_gamma_ev that aren't known to be sound are left out. Values of youngs_modulus_gpa, bulk_modulus_gpa and shear_modulus_gpa that aren't known to be sound are left out."}, "run_times": ["melt and quench on a learned NEP in LAMMPS, and an anneal on PET-MAD-S 1.6, 6 runs (97 to 103 atoms): 766 to 856 s each on 4 vCPUs (Intel Xeon).", "r²SCAN+rVV10 relaxation in our DFT code, 6 runs (97 to 103 atoms): 73 to 319 s each on 8 vCPUs (AMD EPYC, Intel Xeon).", "r²SCAN optical spectrum and HSE06 levels in our DFT code, 6 runs (97 to 103 atoms): 128 to 253 s each on 16 vCPUs (AMD EPYC, Intel Xeon)."]}